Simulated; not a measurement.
{"formula": "V4WMn5", "space_group": "P4/mmm", "property": "optical response and colour of a metal", "method": {"name": "r²SCAN", "program": "dft", "known_error": "In our tests on 21 metals, its reflectance near 633 nm missed the measured one by 4 percentage points in the median, but by 19 to 28 in copper, TiN and AuAl₂, and in an earlier test by 38 in VN."}, "notes": ["The spectrum is that of independent particles, without local fields or spin–orbit coupling. The free electrons' damping isn't calculated, but taken as 0.1 eV. The transitions between bands are smeared by 0.1 eV, and their lifetimes, which would smooth peaks and dips, are left out.", "A reflectance is a flat surface's at normal incidence, and the colour is that of its mirror reflection in daylight. They and ε are means over polarisations. The film is free-standing and has that mean ε, and the sunlight is AM1.5G. The sphere is far smaller than the wavelength, and a value for a range is a mean over photon energy. The dip is the lowest clear local minimum from 390 to 750 nm, and its place is only rough.", "These are the figures of the magnetic order that is given, and can change much with that order. The plasma energy and colour can be far off if the moments are false.", "The lowest plasmon is taken as the first energy at which ε₁ rises through zero with an ε₂ under 2, or under 5 if that zero is sharp. The strongest peak of energy loss can lie far higher. Over 8 eV ε₁ often grazes zero, so the plasmon can be many eV wide, and another zero could have counted. Its energy hasn't been tested against measurement.", "The remaining notes are on the crystal's structure and ground state.", "r²SCAN can give a metal moments that are too large, or that the real one lacks, and can choose the wrong order.", "r²SCAN's large moments on V made several metals' volumes over 5% too large in our tests."], "structure": {"cell": {"a": 2.963, "c": 15.102}, "sites": [["V", "2g", 0, 0, 0.2021], ["V", "2g", 0, 0, 0.4007], ["W", "1a", 0, 0, 0], ["Mn", "1d", 0.5, 0.5, 0.5], ["Mn", "2h", 0.5, 0.5, 0.1062], ["Mn", "2h", 0.5, 0.5, 0.3027]], "relaxed_in": "r²SCAN", "starting_structure": "a calculated one from the Alexandria database"}, "values": {"unscreened_plasma_energy_of_free_electrons_eV": 4.15, "least_unscreened_plasma_energy_over_polarisations_eV": 3.68, "polarisation_of_plasmon_and_onset": "across c", "lowest_plasmon_eV": 16.33, "interband_onset_eV": null, "reflectance_percent": {"450 nm": 48, "550 nm": 47, "633 nm": 49, "650 nm": 49}, "permittivity_at_633_nm": {"ε1": 5.6, "ε2": 19}, "dip_in_reflectance": {"wavelength_nm": 480, "reflectance_percent": 47}, "interband_ε2": {"0.5 eV": 65, "0.75 eV": 35, "1 eV": 30, "1.25 eV": 26, "1.5 eV": 21, "2 eV": 18, "3 eV": 23, "5 eV": 11}, "colour_CIELAB": {"L*": 75, "a*": 1, "b*": -1, "C*": 1}, "sunlight_absorbed_by_an_opaque_piece_percent": 44, "daylight_through_a_10_nm_film_percent": 24, "width_of_hyperbolic_range_eV": 0.0, "absorption_of_a_small_sphere_in_water_um2_per_um3": {"400 to 700 nm": 9.9, "700 to 1350 nm": 5.8}, "mean_interband_ε2_from_800_to_2500_nm": 32}, "ground_state": {"method": "r²SCAN", "program": "dft", "energy_above_hull_meV_per_atom": 61, "magnetic_order": "ferrimagnetic"}, "notes_on_the_results": {"notes": ["The free electrons' plasma energy is 4.15 eV (4.4 across c and 3.7 along c). The plasmon is given for light polarised across c, where the crystal conducts best. That polarisation's ε₁ first rises through zero at 1.52 eV, but with an ε₂ of 21 that is too damped to count as a plasmon. The lowest zero that is sharp, or has little loss, is the plasmon at 16.33 eV.", "Up to 8 eV, the mean ε₂ of the transitions between bands has a local peak of 26 at 3.3 eV. For light polarised across c, the ε₂ of the transitions between bands is already over 1 at 0.3 eV, the lowest energy that is looked at, so no onset is given. A clear window, in which it stays under 1 just above the plasmon, is looked for only where the plasmon lies under 5 eV.", "The absorption of a small sphere of it in water has no strong, clear peak between 0.5 and 5 eV, but rises to 43 μm² per μm³ by 5 eV. The sphere's plasmon needs ε₁ near −3.5 and a small ε₂.", "From 1.17 eV to 1.52 eV, ε₁ is negative for one polarisation and positive for another, and that is the widest of several such stretches. But to count as hyperbolic it has to be larger in size than ε₂ in both, and no such range is 0.05 eV wide. Within that stretch it comes nearest at 1.41 eV, where ε is −2.3 + 23i across c and 2.4 + 23i along c."]}, "run_times": {"this_property": ["r²SCAN single point with independent-particle optics (10 atoms, 676 k-points, 338-point k-mesh for the optics, 168 bands, k·p interpolation between the k-points, spin-polarised): 5.3 min on 4 vCPUs (AMD EPYC)."]}}